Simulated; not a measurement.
{"property": "core-level binding energies and their shifts (XPS)", "surface": "Si₀.₅Ge₀.₅(100)-(2×1), with one H on each dimer atom", "species": "EtCOOH (propionic acid), after a reaction on the surface. It has become C3H7O2 (with H from the slab, bonded to the surface's Si). Within the slab 1 Si–H bond opened.", "structure_from": "r²SCAN+rVV10 in our DFT code relaxed it, after a search with a learned potential. That search was for the whole adsorbate and met this product on the way, so other products may lie lower, and the barrier to it wasn't calculated. In that functional it lies at -1.16 eV from the clean slab and the free adsorbate.", "series": ["Core levels of the products of the adsorption of the carboxylic acids, RCOOH, on Si₀.₅Ge₀.₅(100)-(2×1), with one H on each dimer atom, changing the group R", "Core levels of the products of the adsorption of ethyl compounds, EtX, on Si₀.₅Ge₀.₅(100)-(2×1), with one H on each dimer atom, changing the head group X", "Core levels of the products of the adsorption of EtCOOH on H-ended (100) faces, changing the semiconductor"], "slab": "The slab was cut from the bulk crystal, with 7 atomic layers and an H-capped back. The lowest 2 layers and their H are held. Here its cell has 28 Si, 28 Ge, 30 H, 3 C and 2 O in all, on 1.22 nm², which makes 0.82 of the added species per nm². The alloy is one random arrangement, with each layer half Ge and every dimer Si–Ge, whereas Ge gathers at a real face.", "definition": "A binding energy is the energy that takes one electron out of that atom's core shell, with the other electrons relaxed and the nuclei held, as in the main line of an X-ray photoelectron spectrum (XPS). It counts from the clean face's vacuum level, with the substrate's own lines held where they are on the clean face, as spectra are aligned in practice. A measured spectrum counts from the sample's Fermi level, and so lies several eV lower, so it's the distances between the lines here, the substrate's included, that compare with one. A shift is this line less the other, so that a positive one is a higher binding energy. Its initial-state part is the change in the depth of the shell's Kohn–Sham level without a hole, and its final-state part is the rest, which is negative where the hole is better screened. Satellites, multiplets and vibrations are left out.", "method": "Plane-wave PAW DFT in VASP 6.6.1, in r²SCAN, HSE06 and PBEsol, all on that one structure, with a cutoff of 450 eV, real-space projectors, Gaussian smearing of 0.05 eV, a shifted 2×2 mesh, and the Coulomb kernel cut off across the vacuum. The PAW files are Si_GW, Ge_d, H, C and O. Each energy is the difference of two self-consistent total energies, with and without the hole (ΔSCF). The hole is spherical and has no spin, and the rest of the core is frozen. The runs have no spin. The electron leaves the slab. Our own classical correction turns the thin slab, with a hole in every cell, into a thick solid with one hole. It treats the hole as a charge in a layered dielectric (after Komsa and Pasquarello, Phys. Rev. Lett. 110, 095505, 2013), whose permittivity is the slab's own answer to a field in r²SCAN. With a hole the bands' fillings are held, with few or no empty bands, so VASP's warnings of too few bands and of their order are expected. The energy is minimised until a step gains under 3 meV, or for at most 16 steps (twice, if those still gain over 30), in PBEsol from the ground state's orbitals, and then in each other functional from the last one's. That aims at the state which grows out of the ground state, though where the hole pulls an empty level down, electrons can drift into it. Ge's 3d shell is in the valence, so a hole in its 3p shell stands in for one in 3d. HSE06 took one point of that mesh, plus r²SCAN's change from there to the whole mesh. Charges are Bader's, from critic2, and count the hole's own. They're only a rough guide to a shift, since a hole makes its atom's basin swell, and the border between two atoms of one element moves easily. So a species' gain of Bader electrons overstates what the hole draws from the slab, most of all where its atom is bonded to the surface. A bond here is a distance within about 0.4 Å of the sum of two covalent radii.", "scale": "The calculation gives only differences, so each functional is made to match one measured line of each element, which no shift depends on: O 1s at 539.9 eV in H2O gas (as given by Ozaki et al., 2016); C 1s at 290.84 eV in CH4 gas (as given by Wang and Chong, 2025); Si 2p3/2 at 107.1 eV in SiH4 gas (our estimate from the 107.3 eV that Ozaki et al., 2016 give for Si 2p, which we take for the doublet's centre); Ge 3d5/2 at 36.85 eV in GeH4 gas (our estimate from the unresolved doublet's 36.9 eV in Perry and Jolly, 1973, on a later calibration).", "known_errors": "Our lab check was on bare and ended faces of Si, Ge, diamond and SiC, small organic molecules on Si and Ge, and bare III–V faces. r²SCAN missed 31 measured shifts between two lines of one element in one sample by 0.12 eV on average, or 25% of their mean size (HSE06 by 0.12 eV and PBEsol by 0.14 eV), and by 0.6 at most, and had the right sign in 24 of the 25 of 0.2 eV or more. It missed 6 distances between lines of unlike elements by 0.17 eV on average, or 0.06% (HSE06 by 0.16 eV and PBEsol by 0.24 eV), and by 0.3 at most. In a change of those from one species or surface to another it missed by 0.23 eV, or 25% of the changes' mean size. That met our own marks. On the molecules by which we chose the PAW files, r²SCAN's shifts differed on average from those of all-electron PySCF, whose whole core relaxes, by 0.03 eV for O (2%; 8 molecules; 0.05 eV in the final-state part alone), 0.05 eV for C (1%; 10 molecules; 0.03 eV in the final-state part alone), 0.18 eV for Si (7%; 6 molecules; 0.11 eV in the final-state part alone) and 0.04 eV for Ge (1%; 5 molecules; 0.10 eV in the final-state part alone). In tests on a few insulators and semiconductors, a line moved by 0.03 eV on average and 0.16 at most with the holes twice as far apart, at the same coverage (21 holes, in PBEsol); by 0.03 eV on average and 0.10 at most with a thicker slab (9 holes, in PBEsol); by 0.01 eV on average and 0.08 at most with a finer k-mesh (15 holes, in PBEsol); by 0.03 eV on average and 0.13 at most with a cutoff of 600 eV and exact projectors (9 holes, in r²SCAN). Between our thin slabs of one compound, the distance of the substrate's own lines from each other varies by up to about 0.4 eV (0.7 in SrTiO₃). No shift of a surface species from a free molecule was checked against measurements, and such a one also has the error of the face's vacuum level. The lines are for this coverage, and include the field of the species in the other cells. In three PBEsol tests outside metals, a quarter of the coverage moved a line by 0.14 to 0.37 eV, or 14 to 27% of the species' change to the vacuum level. A line also depends on its structure: bonds 0.02 Å shorter moved one molecule's Hf 4f by 0.22 eV.", "substrate": {"about": "Its own lines are of a hole on one atom near the clean slab's middle, which is only 4 Å under its outermost atoms, moved by their initial-state shifts to the mean of that element's atoms there.", "binding_energy_eV": {"Si 2p3/2": {"r²SCAN": 103.95, "HSE06": 104.0, "PBEsol": 104.08}, "Ge 3d5/2": {"r²SCAN": 33.63, "HSE06": 33.68, "PBEsol": 33.69}}, "standard_deviation_of_those_atoms'_levels_in_r²SCAN_eV": {"Si": 0.18, "Ge": 0.12}, "electronic_permittivity_in_the_slab's_middle_in_r²SCAN": 12.1, "change_of_the_vacuum_level_from_the_clean_face's_in_r²SCAN_eV": -0.35}, "lines": [{"line": "O 1s", "atom": "O1", "which_is": "O in C3H7O2, bonded to C, and to Si of the surface", "atoms_like_it_with_itself": 1, "bond_lengths_ang": {"C": [1.42], "surface Si": [1.66]}, "height_over_the_clean_face's_outermost_heavy_atom_ang": 1.5, "binding_energy_eV": {"r²SCAN": 536.41, "HSE06": 536.35, "PBEsol": 536.45}, "shifts": [{"from": "free EtCOOH's O bonded to C", "eV": {"HSE06": -1.71, "PBEsol": -1.68}, "initial-state_part_in_r²SCAN_eV": 0.79, "final-state_part_in_r²SCAN_eV": -2.44}], "in_r²SCAN": {"bader_charge_without_and_with_the_hole_e": [-1.4, -0.82], "species'_gain_of_bader_electrons_with_the_hole": 0.21, "correction_for_the_hole's_images_already_included_eV": 2.62}}, {"line": "C 1s", "atom": "C2", "which_is": "C in C3H7O2, bonded to H, 2 O and C", "atoms_like_it_with_itself": 1, "bond_lengths_ang": {"H": [1.1], "O": [1.41, 1.42], "C": [1.51]}, "height_over_the_clean_face's_outermost_heavy_atom_ang": 1.8, "binding_energy_eV": {"r²SCAN": 292.43, "HSE06": 292.5, "PBEsol": 292.35}, "shifts": [{"from": "free EtCOOH's C bonded to 2 O and C", "eV": {"r²SCAN": -2.53, "HSE06": -2.69, "PBEsol": -2.52}, "initial-state_part_in_r²SCAN_eV": -0.28, "final-state_part_in_r²SCAN_eV": -2.25}], "in_r²SCAN": {"bader_charge_without_and_with_the_hole_e": [1.08, -0.05], "species'_gain_of_bader_electrons_with_the_hole": 0.17, "correction_for_the_hole's_images_already_included_eV": 2.76}}, {"line": "O 1s", "atom": "O3", "which_is": "O in C3H7O2, bonded to H and C", "atoms_like_it_with_itself": 1, "bond_lengths_ang": {"H": [0.97], "C": [1.41]}, "height_over_the_clean_face's_outermost_heavy_atom_ang": 1.4, "binding_energy_eV": {"r²SCAN": 537.6, "HSE06": 537.57, "PBEsol": 537.58}, "shifts": [{"from": "free EtCOOH's O bonded to H and C", "eV": {"r²SCAN": -2.4, "HSE06": -2.45, "PBEsol": -2.43}, "initial-state_part_in_r²SCAN_eV": -0.52, "final-state_part_in_r²SCAN_eV": -1.88}], "in_r²SCAN": {"bader_charge_without_and_with_the_hole_e": [-1.18, -0.77], "species'_gain_of_bader_electrons_with_the_hole": 0.13, "correction_for_the_hole's_images_already_included_eV": 2.71}}, {"line": "C 1s", "atom": "C4", "which_is": "C in C3H7O2, bonded to 2 H and 2 C", "atoms_like_it_with_itself": 1, "bond_lengths_ang": {"H": [1.09, 1.1], "C": [1.51, 1.52]}, "height_over_the_clean_face's_outermost_heavy_atom_ang": 3.3, "binding_energy_eV": {"r²SCAN": 289.88, "HSE06": 289.89, "PBEsol": 289.9}, "shifts": [{"from": "free EtCOOH's C bonded to 2 H and 2 C", "eV": {"r²SCAN": -1.55, "HSE06": -1.58, "PBEsol": -1.56}, "initial-state_part_in_r²SCAN_eV": -0.12, "final-state_part_in_r²SCAN_eV": -1.43}], "in_r²SCAN": {"bader_charge_without_and_with_the_hole_e": [0.09, -1.07], "species'_gain_of_bader_electrons_with_the_hole": 0.12, "correction_for_the_hole's_images_already_included_eV": 3.07}}, {"line": "C 1s", "atom": "C5", "which_is": "C in C3H7O2, bonded to 3 H and C", "atoms_like_it_with_itself": 1, "bond_lengths_ang": {"H": [1.09, 1.09, 1.09], "C": [1.52]}, "height_over_the_clean_face's_outermost_heavy_atom_ang": 3.6, "binding_energy_eV": {"r²SCAN": 289.8, "HSE06": 289.79, "PBEsol": 289.77}, "shifts": [{"from": "free EtCOOH's C bonded to 3 H and C", "eV": {"r²SCAN": -1.14, "HSE06": -1.17, "PBEsol": -1.17}, "initial-state_part_in_r²SCAN_eV": 0.18, "final-state_part_in_r²SCAN_eV": -1.32}], "in_r²SCAN": {"bader_charge_without_and_with_the_hole_e": [-0.02, -1.12], "species'_gain_of_bader_electrons_with_the_hole": 0.09, "correction_for_the_hole's_images_already_included_eV": 3.17}}, {"line": "Si 2p3/2", "atom": "Si6", "which_is": "surface Si bonded to Si and 2 Ge, and to O of the species", "atoms_like_it_with_itself": 1, "bond_lengths_ang": {"Si": [2.37], "Ge": [2.39, 2.44], "species O": [1.66]}, "height_over_the_clean_face's_outermost_heavy_atom_ang": 0.0, "binding_energy_eV": {"r²SCAN": 104.77, "HSE06": 104.83, "PBEsol": 104.81}, "shifts": [{"from": "the substrate's own line", "eV": {"r²SCAN": 0.82, "HSE06": 0.83, "PBEsol": 0.73}, "initial-state_part_in_r²SCAN_eV": 0.49, "final-state_part_in_r²SCAN_eV": 0.33}], "in_r²SCAN": {"bader_charge_without_and_with_the_hole_e": [1.06, 0.19], "correction_for_the_hole's_images_already_included_eV": 2.35}}], "agreement_of_the_functionals": {"shifts_whose_sign_they_agree_on": 6, "shifts_whose_sign_they_disagree_on": 0, "their_mean_span": "0.07 eV, or 4% of the shifts' mean size"}, "clean_face's_top_atoms'_binding_energies_in_r²SCAN_eV": ["Si bonded to H and 3 Ge, 0.0 Å deep: 104.17", "Si bonded to H, Si and 2 Ge, 0.1 Å deep: 104.14", "Si bonded to H, 2 Si and Ge, 0.1 Å deep: 104.13", "Si bonded to Si and 3 Ge, 1.3 Å deep: 103.95"], "structure": {"about": "In Å, with z along the outward normal. The atoms with lines are numbered, and the rest of the species and the slab's nearest atoms follow.", "cell_ang": [[11.067, 0.0, 0.0], [0.0, 11.067, 0.0], [0.0, 0.0, 24.0]], "atoms": ["O1 0.00 0.00 0.00", "C2 -1.06 0.91 0.28", "O3 -2.30 0.35 -0.07", "C4 -0.98 1.28 1.75", "C5 0.31 2.00 2.10", "Si6 0.37 -0.41 -1.57", "H -0.95 1.80 -0.35", "H 0.33 2.28 3.15", "H 1.18 1.37 1.89", "H 0.42 2.92 1.51", "H -1.08 0.36 2.33", "H -1.85 1.91 1.96", "H -2.46 -0.41 0.50", "Si 1.27 1.39 -2.83", "Ge -1.47 -1.38 -2.75", "Ge 2.08 -2.15 -1.52", "H -3.08 3.14 -0.10", "H -2.87 -2.92 -0.11", "H 2.67 2.71 -0.13", "Ge -3.46 3.44 -1.55", "H -0.37 -5.41 -0.18", "H 2.48 -2.48 -0.07", "Ge -2.45 -3.27 -1.55", "Si 2.57 0.09 -4.32", "H 5.15 0.20 -0.14"]}, "run_times": ["the ground state of a slab in VASP, in PBEsol and then r²SCAN, with its answer to a field (91 atoms): 675 s on 16 vCPUs (AMD EPYC).", "the ground state of a slab in VASP, in PBEsol and then r²SCAN and then HSE06 (91 atoms): 1,981 s on 16 vCPUs (AMD EPYC).", "a core hole of a slab in VASP, in PBEsol and then r²SCAN, 6 runs (91 atoms): 335 to 544 s each on 16 vCPUs (AMD EPYC).", "a core hole of a slab in VASP, in PBEsol and then r²SCAN and then HSE06, 6 runs (91 atoms): 744 to 1,095 s each on 16 vCPUs (AMD EPYC, Intel Xeon)."]}